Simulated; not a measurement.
{"formula": "Al4GeO8", "space_group": "C2/m", "property": "point defect", "of": {"defect": "interstitial H"}, "method": {"name": "r²SCAN supercell at one k-point, searched from several starting structures in PBEsol, corrected for its size, and set against HSE06's band edges", "program": "VASP 6.6.1, with our DFT code for the band edges and the permittivity, and pydefect 0.10.1 for the correction", "known_error": "Hydrogen's levels were 0.07 eV from measured ones on average in eight semiconductors, though in wide gaps it came out deep where a shallow state is also seen; formation energies were 0.5 eV off for Schottky and Frenkel pairs, nearly all in halides, and a like calculation of neutral oxygen vacancies was 0.8 eV off."}, "notes": ["Charges from +1 to −1 were calculated, in a supercell of 104 atoms whose images lie 10.8 Å apart. There, at one mean-value k-point, away from Γ, VASP relaxed eleven defect structures with PBEsol, and then, with r²SCAN, the best at each charge that the defect held. A relaxation stops, often at its first step in the second functional, once it is predicted to gain under 4 meV more in the first or 8 meV in the second, and that gain is counted. One that runs out of steps may have up to 50 meV left. The size correction (after Kumagai and Oba) uses a static permittivity of 7.5 to 9.0 by axis.", "Only its likeliest places were calculated, so a lower one may have been missed. Only the nearest neighbours are listed, so longer bonds may be left out. HSE06 often makes so wide a gap too narrow, by a few tenths of an eV or, in the widest, by over 2 eV, so levels may lie further from one edge or both than is given, and one just inside the true gap may be missed. The edges' error also passes into the formation energies of charged states, and of those with a shallow or localised carrier.", "The remaining notes are on the crystal's structure and ground state.", "The gap in r²SCAN is typically 20 to 30% too narrow, by our tests."], "structure": {"cell": {"a": 11.731, "b": 2.911, "c": 9.144, "beta": 124.61}, "sites": [["Al", "4i", 0.2396, 0, 0.6357], ["Al", "4i", 0.4622, 0, 0.2856], ["Ge", "2a", 0, 0, 0], ["O", "4i", 0.1072, 0, 0.69], ["O", "4i", 0.1651, 0, 0.2205], ["O", "4i", 0.3557, 0, 0.5403], ["O", "4i", 0.4386, 0, 0.0773]], "relaxed_in": "r²SCAN", "starting_structure": "a calculated one, made by putting other elements into a structure from the Materials Project or the Crystallography Open Database and relaxing it with the learned potential PET-OMat"}, "values": {"host_band_gap_eV": 5.95, "stable_charges": [1, -1], "transition_levels": [{"charges": "+1/-1", "above_valence_band_eV": 4.48, "below_conduction_band_eV": 1.46}], "formation_energy_with_fermi_level_at_valence_band_top_eV": {"+1": -2.08, "-1": 6.88}, "formation_energy_with_fermi_level_in_mid_gap_eV": 0.89, "growth_for_these_energies": {"favours_the_defect": "most", "chemical_potentials_from_elements_at_0_K_eV": {"H": -0.71}, "in_equilibrium_with": ["H₂ gas at 1000 K and 1 bar"]}}, "ground_state": {"method": "r²SCAN", "program": "our DFT code", "energy_above_hull_meV_per_atom": 16, "magnetic_order": "none"}, "notes_on_the_results": {"notes": ["Aligned by the mean electrostatic potential, HSE06's valence-band top lies 0.92 eV below r²SCAN's, and its conduction-band bottom 0.23 eV above r²SCAN's, whose gap is 4.79 eV with the supercell's settings. Unless it is said below, a deep level stays put while those edges move, so its depth changes by that edge's shift.", "The level (+1/−1) takes more than one electron at once (negative U), and there the charge 0 lies 0.12 eV higher with its electron self-trapped (and its self-interaction taken out).", "At a charge of +1, it has 1 O at 0.99 Å. At a charge of −1, it has 1 Al at 1.51 Å, and one Al atom has moved 1.2 Å towards it.", "The following capture's numbers are only for information, and aren't settled, since one of its two states is never stable. At a charge of 0 the defect can capture a hole from the valence-band top, which frees 4.60 eV. The atoms then move, by 2.1 amu^½ Å in mass-weighted distance, and give 1.85 eV to phonons, so the emission peaks at 2.76 eV. Of that relaxation, 0.38 eV is the correction for the cell's size, mostly for the ions' polarisation beyond it. The motion and its forces are only those within the cell. By the forces that set off that motion, the phonons' mean energy is 75 meV, and so the Huang–Rhys factor is 25. That makes the band 0.87 eV wide at half its height in the cold, and 0.92 eV at 300 K. The two states' parabolas cross 1.0 eV up, which is the classical barrier to capture without light. Any error in HSE06's gap passes into these energies. This capture is at the level (+1/0), 4.60 eV above the valence-band top and 1.34 eV below the conduction-band bottom. That isn't among the levels above, since the state at a charge of 0 misses being stable by 0.12 eV where it comes nearest. In that state the electron traps itself. 42% of its orbital is on one Ge, with 48% in all on five O nearby. The Ge's 6 bonds to O, of 1.82 to 2.13 Å, lengthen by between 0.05 and 0.32 Å.", "With the Fermi level at the valence-band top, the formation energy is 2.52 eV at a charge of 0. By these runs that charge is never stable.", "H₂ is taken as no richer than at 1000 K and 1 bar, and all else is at 0 K. Steam and hydrogen's other gaseous compounds are counted only as solids at 0 K, so in a crystal that hydrogen reduces easily the true formation energy is higher. With the Fermi level less than 2.08 eV above the valence-band top its energy is below zero, so it would form until it had pushed the Fermi level back."]}, "run_times": {"this_property": ["Our DFT code, r²SCAN single point (13 atoms, 80 k-points): 5 s on 4 vCPUs (Intel Xeon).", "Our DFT code, HSE06 single point with band energies (13 atoms, 48 k-points, bands at 1 k-point): 23 s on 16 vCPUs (Intel Xeon).", "Our DFT code, r²SCAN single point with band energies (13 atoms, 144 k-points, bands at 4 k-points): 9 s on 4 vCPUs (Intel Xeon Platinum 8488C).", "Our DFT code, r²SCAN DFPT Γ-point phonons, permittivity and Born charges with their ground state (13 atoms, 80 k-points, further k-points of its own for the field's response): 13 s on 16 vCPUs (AMD EPYC).", "pydefect, finite-size charge corrections, 15 runs: 2 to 3 s each on 4 vCPUs (AMD EPYC), summing to 34 s.", "Its runs, timed or not, include those on the perfect crystal, and any on an element, but not those behind its hull of competing phases."]}}